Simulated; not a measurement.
{"material": "amorphous SiO₂/largely crystalline HfO₂ with an oxide layer of 75% Pb and 25% Th", "family": "dipole layers between amorphous silica and largely crystalline hafnia", "design": {"dopant": "Pb", "codopant": "Th", "share": 25}, "added_cations_1e14_per_cm2": {"Pb": 5.44, "Th": 1.81}, "method": "Learned potentials made this structure. NEP89 quenched the two films, and PET-MAD relaxed them, and then, with every mass set to 25 u, melted the middle of the stack at 5000 K, held it at 3200 K for 4.5 ps, cooled it to 1400 K in 9 ps and then to 100 K, and relaxed it. r²SCAN at 500 eV (PAW, Γ point, dipole correction) then relaxed it for up to 12 steps, towards 0.12 eV/Å. Atoms tagged 0 stayed where the potentials put them, and those tagged 2 moved as one body. The undoped stacks' and crystalline oxides' values were calculated beforehand in the DFT code, with the same PAW files. A threshold shift is the vacuum step of a blank, which is the same stack with a layer of HfO₂, less this stack's.", "check_against_measurements": "This method missed its check: for six elements, differences between mean shifts were 0.32 V off, where 0.25 was allowed and predicting no change gives 0.44. That supports a large change's direction, and not its size. The other quantities are unchecked. No measured shift was compared for Pb. No measured shift was compared for Th.", "limits": "There is no silicon channel, gate metal or fixed charge, and the layer was put at the interface by hand. The potentials have no explicit long-range electrostatics. PET-MAD's energies favour large dipoles more than r²SCAN's do, so it probably exaggerates differences between layers. The slab's free faces can set its gap. The melt's height is fixed by an assumed volume for each oxide, which the added thickness mostly repeats.", "note": "This is one small glass. Its step scatters from glass to glass by 0.6 to 1.2 V, depending on the layer, so only the mean of many is a prediction. A state's shares are as the DFT code divides it among the atoms, and another division would give other shares.", "zero_of_the_shifts": "The blank only adds HfO₂ to HfO₂, which should shift nothing, yet its vacuum step lies 0.26 ± 0.05 V from that of the stack with no layer, for an unknown cause. So the zero of these shifts is unsure by about that much, and those from the blank were mostly more negative than the measured ones.", "threshold_shift_of_all_cells_V": {"mean": -0.705, "standard_error": 0.078, "cells": 128, "mean_from_the_stack_with_no_layer": -0.44}, "r2SCAN": {"vacuum_step_hafnia_less_silica_eV": -0.123, "slab_gap_eV": 3.981, "highest_filled_state_shares": {"Si": 0.0, "O": 0.83, "Hf": 0.03, "Th": 0.01, "Pb": 0.12}, "lowest_empty_state_shares": {"Si": 0.01, "O": 0.43, "Hf": 0.05, "Th": 0.02, "Pb": 0.49}, "threshold_shift_V": -1.417, "largest_force_left_eV_per_angstrom": 0.155, "dopants": {"Pb": {"effective_coordination_number": 3.74, "oxygen_bond_angstrom": 2.368, "share_of_its_oxygens_on_Si": 0.53, "share_of_its_oxygens_on_Hf": 0.53}, "Th": {"effective_coordination_number": 7.08, "oxygen_bond_angstrom": 2.426, "share_of_its_oxygens_on_Si": 0.12, "share_of_its_oxygens_on_Hf": 0.88}}, "Si_O_Si_bridges": 43, "oxygens_on_one_Si": 10, "O_O_bonds": 0}, "structure_from_the_learned_potentials": {"cell_angstrom": [10.5, 10.5, 30.0], "elements": "Si O Si O O O O Si Si Si O Si Si O O O O O Si O O O Si Si O O Si O O Si Si O Si O O O O O Si O O Si O O O O O Si Si O O O O Si Si O O O O O O Si Si O O O O Si O Si O O O Hf Hf O Hf Hf O Hf Hf O O O O O O O O O Hf Hf Hf O O O O O O O Hf Hf Hf Hf O O O O Hf O O O Hf O O Hf O O O O O Hf O O O O O Hf O O O O Hf O Hf Hf Hf Hf O O O O O Hf O O O Th Pb O Pb O O Pb O Pb O O Pb O Th Pb", "tags": "111110010000110110011101010101100001001110000101001011000001110010111011222111211211211111222111121211121212111112122212112122121112111112111221111111111111111111", "positions_angstrom": [[6.36, 6.83, 9.734], [9.01, 7.765, 16.491], [1.808, 4.292, 10.776], [3.59, 1.359, 12.354], [6.976, 0.392, 9.514], [4.228, 0.771, 6.096], [3.615, 0.023, 8.451], [10.158, 6.205, 10.214], [8.544, 1.323, 6.212], [1.654, 8.799, 6.717], [7.317, 7.693, 6.194], [6.32, 3.353, 6.249], [7.793, 2.628, 13.442], [7.078, 3.238, 10.238], [10.498, 6.438, 8.638], [6.694, 5.827, 10.976], [9.045, 5.023, 10.366], [3.289, 8.769, 6.547], [4.272, 9.977, 7.066], [6.697, 8.349, 10.138], [2.482, 5.741, 14.092], [8.522, 2.747, 14.872], [1.027, 1.058, 5.928], [5.788, 3.024, 9.26], [3.034, 5.487, 8.113], [4.655, 2.115, 9.984], [7.544, 6.204, 6.836], [9.775, 7.564, 11.024], [8.376, 9.32, 8.077], [3.799, 0.992, 10.791], [7.677, 4.522, 11.053], [3.107, 3.1, 7.223], [0.102, 6.146, 7.058], [7.594, 2.522, 5.664], [7.888, 10.376, 5.797], [8.741, 1.6, 12.538], [9.104, 5.886, 6.529], [1.35, 9.315, 8.258], [2.31, 5.636, 15.684], [9.39, 0.206, 10.345], [0.946, 5.645, 10.988], [2.081, 4.222, 7.758], [1.308, 1.248, 7.533], [0.946, 4.78, 6.75], [2.177, 1.953, 5.15], [1.646, 3.274, 11.975], [8.712, 1.345, 7.857], [6.307, 9.845, 10.548], [7.343, 9.203, 6.797], [6.665, 4.953, 6.256], [7.164, 10.119, 11.929], [1.139, 9.95, 5.67], [4.748, 10.128, 10.835], [4.012, 5.485, 9.386], [8.544, 0.18, 8.981], [5.803, 9.532, 7.188], [6.145, 2.661, 7.727], [0.892, 7.412, 6.408], [7.179, 6.339, 8.415], [7.847, 4.056, 12.607], [1.512, 3.74, 9.233], [8.716, 0.137, 11.87], [2.012, 0.276, 8.645], [4.918, 3.121, 5.412], [3.334, 4.932, 10.748], [10.025, 1.533, 5.568], [2.228, 0.788, 10.194], [10.427, 8.19, 12.424], [5.215, 4.499, 9.049], [3.613, 2.255, 5.922], [4.74, 6.913, 9.551], [9.66, 9.644, 12.67], [2.163, 9.688, 23.002], [9.169, 8.017, 24.132], [0.43, 5.58, 22.523], [0.767, 1.67, 15.233], [9.182, 2.74, 21.994], [7.502, 9.174, 17.012], [9.178, 4.591, 23.029], [3.803, 4.651, 17.916], [5.676, 7.329, 20.166], [7.42, 6.772, 24.26], [3.809, 6.5, 20.628], [7.524, 1.202, 21.675], [5.667, 1.625, 23.706], [9.256, 10.344, 16.542], [7.929, 2.25, 17.666], [7.385, 6.236, 20.652], [4.052, 10.395, 17.701], [2.468, 4.066, 16.18], [3.91, 0.29, 23.539], [7.411, 0.289, 23.55], [5.666, 8.025, 24.125], [5.256, 5.969, 18.677], [5.639, 1.753, 19.823], [3.964, 1.122, 21.721], [3.644, 2.577, 18.015], [3.922, 9.212, 24.842], [0.504, 3.74, 21.35], [9.17, 1.621, 23.722], [0.677, 0.252, 19.786], [9.473, 1.816, 16.387], [2.143, 1.985, 16.706], [3.93, 5.584, 22.522], [2.06, 4.81, 18.924], [2.168, 1.625, 23.704], [9.328, 5.511, 18.727], [2.158, 7.118, 22.325], [7.794, 1.25, 19.548], [3.945, 3.675, 21.436], [3.76, 1.664, 15.346], [2.214, 9.559, 20.319], [2.235, 2.636, 21.874], [5.68, 4.598, 23.019], [10.107, 7.349, 13.727], [0.409, 0.287, 23.549], [5.66, 7.117, 22.319], [3.919, 6.77, 24.262], [2.708, 8.751, 15.499], [0.415, 9.207, 24.85], [0.35, 1.139, 21.717], [3.971, 0.385, 19.735], [7.409, 9.21, 24.85], [0.142, 8.35, 19.126], [2.179, 4.595, 23.02], [0.42, 6.766, 24.269], [7.406, 3.665, 21.514], [7.434, 5.582, 22.522], [9.347, 2.613, 19.919], [1.211, 0.36, 17.763], [9.218, 10.432, 19.679], [5.668, 9.69, 22.99], [3.962, 8.445, 16.973], [0.456, 6.232, 20.584], [0.194, 4.134, 19.204], [9.089, 7.121, 19.858], [5.675, 2.672, 21.901], [2.166, 8.02, 24.13], [6.581, 0.075, 15.721], [0.308, 2.924, 17.543], [7.49, 7.935, 18.847], [9.172, 7.114, 22.324], [9.163, 9.684, 23.004], [2.052, 7.524, 20.153], [0.947, 6.369, 16.2], [1.486, 8.558, 12.291], [3.6, 6.236, 16.513], [5.656, 1.738, 17.036], [6.901, 5.755, 17.218], [6.251, 2.144, 13.592], [1.18, 1.257, 12.906], [6.812, 10.493, 18.313], [4.884, 9.124, 20.0], [5.285, 0.051, 13.923], [5.462, 3.989, 16.779], [3.187, 7.681, 13.293], [5.886, 8.006, 16.527], [2.544, 7.88, 18.23], [9.5, 5.908, 15.143], [2.149, 1.704, 20.003], [0.536, 8.697, 16.843], [4.035, 3.325, 13.71]]}, "structure_after_r2SCAN": {"cell_angstrom": [10.5, 10.5, 30.0], "elements": "Si O Si O O O O Si Si Si O Si Si O O O O O Si O O O Si Si O O Si O O Si Si O Si O O O O O Si O O Si O O O O O Si Si O O O O Si Si O O O O O O Si Si O O O O Si O Si O O O Hf Hf O Hf Hf O Hf Hf O O O O O O O O O Hf Hf Hf O O O O O O O Hf Hf Hf Hf O O O O Hf O O O Hf O O Hf O O O O O Hf O O O O O Hf O O O O Hf O Hf Hf Hf Hf O O O O O Hf O O O Th Pb O Pb O O Pb O Pb O O Pb O Th Pb", "tags": "111110010000110110011101010101100001001110000101001011000001110010111011222111211211211111222111121211121212111112122212112122121112111112111221111111111111111111", "positions_angstrom": [[6.356, 6.828, 9.735], [9.247, 7.599, 15.99], [1.792, 4.29, 10.756], [3.65, 1.459, 12.284], [6.994, 0.414, 9.51], [4.228, 0.771, 6.096], [3.615, 0.023, 8.451], [10.209, 6.234, 10.225], [8.544, 1.323, 6.212], [1.654, 8.799, 6.717], [7.317, 7.693, 6.194], [6.32, 3.353, 6.249], [7.957, 2.599, 13.374], [7.126, 3.28, 10.2], [10.498, 6.438, 8.638], [6.747, 5.851, 10.982], [9.112, 5.044, 10.395], [3.289, 8.769, 6.547], [4.272, 9.977, 7.066], [6.68, 8.357, 10.093], [2.534, 5.62, 13.734], [8.883, 2.715, 14.688], [1.027, 1.058, 5.928], [5.822, 3.057, 9.251], [3.034, 5.487, 8.113], [4.694, 2.134, 9.926], [7.544, 6.204, 6.836], [9.814, 7.554, 11.096], [8.376, 9.32, 8.077], [3.834, 1.035, 10.749], [7.726, 4.542, 11.042], [3.107, 3.1, 7.223], [0.102, 6.146, 7.058], [7.594, 2.522, 5.664], [7.888, 10.376, 5.797], [8.792, 1.616, 12.353], [9.104, 5.886, 6.529], [1.35, 9.315, 8.258], [2.518, 5.478, 15.328], [9.438, 0.12, 10.302], [1.05, 5.73, 10.936], [2.081, 4.222, 7.758], [1.308, 1.248, 7.533], [0.946, 4.78, 6.75], [2.177, 1.953, 5.15], [1.416, 3.307, 11.909], [8.712, 1.345, 7.857], [6.329, 9.853, 10.534], [7.343, 9.203, 6.797], [6.665, 4.953, 6.256], [7.223, 10.073, 11.891], [1.139, 9.95, 5.67], [4.773, 10.159, 10.795], [4.014, 5.46, 9.388], [8.544, 0.18, 8.981], [5.803, 9.532, 7.188], [6.145, 2.661, 7.727], [0.892, 7.412, 6.408], [7.179, 6.339, 8.415], [7.878, 4.055, 12.586], [1.482, 3.754, 9.207], [8.765, 0.109, 11.825], [2.012, 0.276, 8.645], [4.918, 3.121, 5.412], [3.353, 4.834, 10.719], [10.025, 1.533, 5.568], [2.258, 0.861, 10.151], [10.681, 8.378, 12.26], [5.253, 4.532, 9.02], [3.613, 2.255, 5.922], [4.729, 6.893, 9.591], [9.688, 9.635, 12.678], [2.543, 9.439, 22.62], [9.549, 7.768, 23.75], [0.81, 5.331, 22.142], [1.133, 1.473, 15.058], [9.563, 2.495, 21.62], [7.773, 8.996, 16.607], [9.558, 4.342, 22.647], [4.118, 4.555, 17.479], [6.065, 7.042, 19.76], [7.8, 6.523, 23.878], [4.203, 6.229, 20.227], [7.899, 0.956, 21.31], [6.047, 1.376, 23.324], [9.535, 10.203, 16.178], [8.248, 2.076, 17.364], [7.773, 5.999, 20.267], [4.321, 10.289, 17.375], [2.77, 3.905, 15.792], [4.29, 0.04, 23.157], [7.791, 0.04, 23.169], [6.046, 7.776, 23.744], [5.672, 5.678, 18.248], [6.006, 1.506, 19.473], [4.322, 0.886, 21.352], [4.033, 2.547, 17.686], [4.301, 8.962, 24.46], [0.895, 3.497, 20.968], [9.55, 1.372, 23.34], [1.054, -0.066, 19.45], [9.841, 1.679, 16.13], [2.499, 1.719, 16.551], [4.31, 5.335, 22.14], [2.394, 4.792, 18.513], [2.548, 1.376, 23.322], [9.66, 5.289, 18.32], [2.538, 6.869, 21.943], [8.171, 0.998, 19.216], [4.314, 3.426, 21.061], [4.09, 1.493, 15.162], [2.6, 9.241, 19.958], [2.615, 2.371, 21.486], [6.06, 4.348, 22.637], [10.922, 7.634, 13.677], [0.788, 0.038, 23.167], [6.04, 6.868, 21.938], [4.299, 6.521, 23.881], [2.959, 8.689, 15.15], [0.795, 8.958, 24.469], [0.747, 0.894, 21.338], [4.361, 0.064, 19.432], [7.789, 8.961, 24.469], [0.523, 8.085, 18.688], [2.559, 4.346, 22.639], [0.8, 6.517, 23.887], [7.782, 3.419, 21.141], [7.814, 5.332, 22.14], [9.71, 2.386, 19.556], [1.494, 0.085, 17.43], [9.578, 10.155, 19.353], [6.048, 9.441, 22.608], [4.269, 8.314, 16.576], [0.774, 5.959, 20.197], [0.552, 3.989, 18.878], [9.44, 6.906, 19.44], [6.049, 2.433, 21.523], [2.545, 7.771, 23.749], [6.738, -0.155, 15.405], [0.718, 2.724, 17.29], [7.838, 7.68, 18.415], [9.552, 6.865, 21.942], [9.543, 9.435, 22.623], [2.418, 7.187, 19.726], [1.165, 6.148, 15.946], [1.622, 8.853, 11.757], [3.861, 6.12, 16.035], [6.022, 1.601, 16.732], [7.259, 5.592, 16.702], [6.47, 2.058, 13.686], [1.32, 1.263, 12.719], [7.16, 10.29, 17.953], [5.319, 8.851, 19.615], [5.194, -0.013, 13.768], [5.696, 3.858, 16.12], [3.148, 7.612, 12.903], [6.17, 7.766, 16.187], [2.992, 7.679, 17.868], [9.899, 5.899, 14.56], [2.527, 1.416, 19.584], [0.8, 8.54, 16.37], [4.504, 3.463, 13.947]]}, "run_times": ["melt and quench of 2 cells with the learned potential PET-MAD, 64 runs (162 atoms): 2,107 to 6,017 s each on 4 vCPUs (AMD EPYC, Intel Xeon).", "r²SCAN relaxation, 128 runs (162 atoms): 150 to 1,161 s each on 16 vCPUs (AMD EPYC, Intel Xeon).", "HSE06 single point, 4 runs (162 atoms): 513 to 1,019 s each on 16 vCPUs (AMD EPYC, Intel Xeon)."]}